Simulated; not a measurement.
{"material": "amorphous Al₆₀Hf₄₀ oxide", "family": "amorphous high-κ oxides", "design": {"base": "Hf", "second": "Al", "second_percent": 60, "third": null, "third_percent": 0, "fourth": null, "fourth_percent": 0, "nitrogen": 0}, "nominal_atomic_percent": {"Al": 22.22, "Hf": 14.81, "O": 62.96}, "method": "One cell of this glass, which learned potentials quenched from the melt and DFT then relaxed. One cell's values scatter about the glass's. Springs kept the hot anions from pairing. So fast a quench leaves more disorder than a real glass has, and the composition may really crystallise or unmix. VASP then calculated the cells in r²SCAN+rVV10 at one k-point, without spin. A cell counts as relaxed if no force is over 0.15 eV/Å. A learned potential proposes how the ions follow a strain or a field, and directions in which it slides are pinned. That can leave one cell's modulus a fifth too high. The moduli are Voigt's averages, an upper bound. Neighbours are counted within 1.32 times the cation's usual distance to its three nearest anions, and their means are over the cations. The mean bond length averages each kind of bond's median. The formation energy is from the elements' crystals and molecules, whose runs had their own cutoff and k-meshes, with no correction. The electrons' responses are plain r²SCAN's. The spectrum is of independent electrons on a finer mesh, with the empty bands raised by HSE06's shift. Tauc's line is fitted where α is 30,000 to 200,000 per cm, and no gap is given where it ends well below the cells' lowest transitions. The index is at 633 nm, from ε∞ in a finite field, with that spectrum's dispersion.", "check_against_measurements": {"summary": "Against measurements on dense films and bulk glasses of oxides and oxynitrides, this method's mean error, and its root-mean-square error in a change, were: density 1% low and 5% (45 cases); Young's modulus 18% low and 21% (29 cases); index 1% high and 3% (34 cases); dielectric constant κ 3% low and 37% (76 cases); Tauc gap 13% low and 23% (31 cases, and 1 with no value). Over amorphous materials of all sorts, they were 1% high and 2% for 50 bond lengths, and 1% high and 13% for 53 coordination numbers. No formation energy or thermal conductivity was compared.", "properties": {"density": {"bar": "met", "least_change_taken_as_resolved": "12%"}, "Young's modulus": {"bar": "missed, with an error in a change of 21% (23% among films), against a bar of 11% and 64% for predicting no change", "least_change_taken_as_resolved": "26%"}, "refractive index": {"bar": "missed, with an error in a change of 4.1% among films, against a bar of 3.5% and 19% for predicting no change", "least_change_taken_as_resolved": "7%"}, "dielectric constant κ": {"bar": "missed, with an error in a change of 37% (45% among films), against a bar of 15% and 90% for predicting no change", "least_change_taken_as_resolved": "57%"}, "Tauc gap": {"bar": "missed, with an error in a change of 23%, against a bar of 9% and 39% for predicting no change", "least_change_taken_as_resolved": "26%"}, "mean bond length": {"bar": "missed, with an error in a change of 2.7% among films, against a bar of 2% and 22% for predicting no change", "least_change_taken_as_resolved": "4%"}, "mean coordination number": {"bar": "missed, with an error in a change of 13% (15% among films), against a bar of 10% and 69% for predicting no change", "least_change_taken_as_resolved": "17%"}}}, "atoms_in_the_cell": {"Al": 22, "Hf": 15, "O": 63}, "density_g_per_cm3": 6.278, "youngs_modulus_gpa": 139.121, "mean_coordination": 5.351, "mean_bond_length_angstrom": 1.956, "formation_energy_ev_per_atom": -3.439, "static_dielectric_constant": 12.658, "refractive_index": 1.877, "tauc_gap_ev": 5.892, "bulk_modulus_gpa": 122.1, "shear_modulus_gpa": 53.096, "electronic_dielectric_constant": 3.448, "hse06_gap_between_levels_at_gamma_ev": 5.279, "failures": [], "structure_from_the_learned_potential": {"cubic_cell_side_angstrom": 10.488, "positions_angstrom": {"Al": [[9.088, 3.281, 7.421], [8.729, 8.464, 10.148], [5.113, 0.13, 6.904], [4.507, 7.602, 5.062], [9.928, 3.334, 4.804], [9.198, 4.884, 9.842], [5.31, 7.453, 0.197], [7.554, 7.403, 2.095], [1.88, 7.441, 6.938], [0.369, 9.517, 8.453], [1.0, 1.223, 2.798], [6.618, 2.635, 5.336], [8.244, 8.524, 4.85], [4.875, 4.921, 5.535], [3.072, 2.577, 1.914], [7.9, 5.588, 4.95], [6.296, 10.035, 0.037], [3.47, 2.079, 5.017], [8.196, 4.506, 2.18], [2.826, 9.714, 4.76], [1.351, 3.692, 10.354], [1.722, 4.195, 6.425]], "Hf": [[1.051, 4.953, 2.91], [5.795, 10.076, 3.791], [0.366, 8.642, 2.354], [4.407, 2.274, 9.561], [1.728, 1.365, 7.791], [7.959, 0.458, 7.676], [6.511, 7.81, 7.508], [9.517, 1.428, 0.078], [4.757, 5.224, 2.161], [1.534, 6.729, 10.158], [9.648, 6.385, 7.293], [10.385, 10.41, 5.3], [6.365, 2.109, 1.784], [2.816, 9.888, 10.364], [4.007, 5.574, 8.508]], "O": [[3.397, 4.964, 6.629], [2.128, 9.821, 8.459], [8.489, 2.089, 8.604], [9.118, 8.064, 1.469], [10.124, 3.38, 10.051], [1.141, 4.019, 4.737], [6.059, 1.318, 10.261], [6.386, 1.372, 6.655], [3.94, 6.215, 0.406], [5.894, 6.852, 1.783], [1.313, 2.671, 1.542], [8.321, 10.296, 9.841], [5.034, 3.914, 8.777], [2.896, 8.119, 5.689], [7.142, 8.6, 3.508], [8.2, 2.549, 1.332], [1.467, 9.99, 3.564], [2.596, 2.569, 6.417], [4.019, 0.912, 8.103], [6.103, 0.01, 1.859], [0.364, 3.113, 7.207], [0.538, 0.726, 9.533], [0.971, 5.208, 0.903], [8.022, 6.092, 3.281], [2.751, 1.731, 3.436], [4.217, 0.446, 5.275], [5.644, 8.984, 5.876], [2.273, 4.922, 9.347], [0.015, 8.509, 9.828], [2.672, 7.282, 8.523], [6.521, 1.562, 3.83], [2.371, 2.512, 9.374], [8.538, 4.792, 8.172], [2.984, 4.344, 2.622], [4.603, 3.164, 1.131], [4.648, 9.137, 10.416], [0.976, 6.884, 3.068], [8.51, 2.592, 5.827], [6.993, 8.364, 0.27], [6.27, 9.763, 8.193], [10.343, 6.094, 9.211], [0.29, 8.252, 7.094], [3.319, 1.03, 0.821], [8.283, 9.975, 5.827], [1.057, 5.882, 6.741], [5.224, 6.558, 6.471], [9.831, 8.769, 4.198], [6.462, 4.095, 2.517], [4.6, 6.036, 4.101], [1.966, 8.443, 0.957], [9.624, 4.038, 3.147], [9.362, 4.986, 5.691], [7.956, 7.136, 5.93], [4.166, 8.909, 3.721], [10.102, 0.279, 7.335], [8.284, 5.42, 0.701], [6.669, 4.494, 5.491], [10.39, 0.304, 1.676], [8.327, 7.778, 8.43], [1.764, 0.106, 5.976], [4.804, 3.18, 4.991], [10.417, 1.614, 4.221], [5.579, 6.887, 9.0]]}}, "structure_relaxed_by_dft": {"cubic_cell_side_angstrom": 10.421, "positions_angstrom": {"Al": [[9.032, 3.287, 7.397], [8.701, 8.352, 10.089], [5.063, 0.09, 6.907], [4.43, 7.567, 5.07], [9.865, 3.3, 4.792], [9.163, 4.829, 9.756], [5.134, 7.376, 0.21], [7.438, 7.533, 2.094], [1.831, 7.804, 7.119], [0.113, 9.547, 8.491], [0.976, 1.18, 2.753], [6.569, 2.633, 5.317], [8.184, 8.46, 4.819], [4.857, 4.893, 5.455], [3.072, 2.468, 1.858], [7.869, 5.586, 4.978], [5.895, 9.97, 0.254], [3.421, 2.091, 4.974], [8.142, 4.718, 2.266], [2.81, 9.679, 4.706], [1.396, 3.664, 10.217], [1.71, 4.277, 6.413]], "Hf": [[1.06, 4.878, 2.879], [5.717, 10.074, 3.895], [0.378, 8.576, 2.291], [4.39, 2.214, 9.493], [1.685, 1.347, 7.647], [7.916, 0.517, 7.558], [6.489, 7.741, 7.521], [9.542, 1.406, 10.417], [4.714, 5.155, 2.144], [1.587, 6.668, 10.156], [9.647, 6.361, 7.269], [10.319, 10.313, 5.241], [6.399, 2.086, 1.806], [2.586, 9.829, 10.134], [3.997, 5.535, 8.354]], "O": [[3.402, 4.928, 6.516], [1.925, 9.545, 8.137], [8.437, 2.097, 8.594], [9.049, 7.952, 1.444], [10.109, 3.319, 9.927], [1.142, 3.994, 4.726], [6.077, 1.23, 10.192], [6.262, 1.41, 6.647], [3.808, 6.162, 0.52], [5.899, 6.772, 1.691], [1.301, 2.585, 1.502], [8.789, 10.075, 9.362], [5.017, 3.879, 8.731], [2.866, 8.165, 5.735], [7.075, 8.645, 3.488], [8.245, 2.158, 1.317], [1.423, 9.894, 3.549], [2.621, 2.605, 6.407], [3.91, 0.728, 8.133], [5.752, 0.086, 1.961], [0.375, 3.171, 7.168], [0.807, 0.617, 9.551], [1.003, 5.093, 0.88], [7.936, 6.188, 3.325], [2.739, 1.647, 3.396], [4.203, 0.474, 5.272], [5.596, 8.92, 5.865], [2.292, 4.894, 9.21], [0.129, 8.337, 9.815], [2.744, 7.283, 8.586], [6.567, 1.567, 3.838], [2.398, 2.513, 9.253], [8.452, 4.771, 8.124], [2.983, 4.237, 2.615], [4.604, 3.103, 1.11], [4.463, 9.01, 10.318], [1.001, 6.799, 2.998], [8.442, 2.545, 5.839], [6.962, 8.561, 0.366], [6.295, 9.7, 8.111], [10.345, 5.985, 9.144], [0.059, 8.326, 7.026], [3.297, 0.975, 0.708], [8.235, 9.932, 5.768], [1.14, 6.05, 6.738], [5.184, 6.511, 6.466], [9.749, 8.68, 4.13], [6.496, 4.062, 2.466], [4.586, 6.028, 4.056], [2.016, 8.411, 0.99], [9.514, 4.035, 3.142], [9.329, 4.946, 5.679], [7.893, 7.114, 5.933], [4.121, 8.849, 3.718], [10.097, 0.473, 7.235], [8.267, 5.331, 0.683], [6.641, 4.472, 5.462], [10.37, 0.214, 1.611], [8.247, 7.576, 8.492], [1.781, 0.219, 5.85], [4.775, 3.173, 4.874], [10.322, 1.601, 4.161], [5.543, 6.815, 9.008]]}}, "run_times": ["melt and quench on the learned potential PET-MAD-S 1.6, 6 runs (97 to 100 atoms): 4,999 to 7,017 s each on 4 vCPUs (AMD EPYC).", "r²SCAN+rVV10 relaxation in VASP, 6 runs (97 to 100 atoms): 227 to 526 s each on 16 vCPUs (AMD EPYC, Intel Xeon).", "r²SCAN response to a field in VASP, 4 runs (97 to 100 atoms): 585 to 1,465 s each on 16 vCPUs (AMD EPYC, Intel Xeon).", "r²SCAN+rVV10 force constants in VASP, 4 runs (97 to 100 atoms): 423 to 806 s each on 16 vCPUs (AMD EPYC, Intel Xeon).", "r²SCAN+rVV10 elastic constants in VASP, 6 runs (97 to 100 atoms): 696 to 1,284 s each on 16 vCPUs (AMD EPYC, Intel Xeon).", "HSE06 levels in VASP, 4 runs (97 to 100 atoms): 119 to 216 s each on 16 vCPUs (AMD EPYC, Intel Xeon).", "r²SCAN optical spectrum in VASP, 4 runs (97 to 100 atoms): 352 to 1,046 s each on 16 vCPUs (AMD EPYC, Intel Xeon)."]}